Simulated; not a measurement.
{"formula": "MgBe2S3", "space_group": "Cc", "property": "point defect", "of": {"defect": "interstitial Mg"}, "method": {"name": "r²SCAN supercell at one k-point, searched from several starting structures in PBEsol, corrected for its size, and set against HSE06's band edges", "program": "VASP 6.6.1, with our DFT code for the band edges and the permittivity, and pydefect 0.10.1 for the correction", "known_error": "This sort of defect wasn't checked systematically, but donors' levels deeper than 0.1 eV were 0.4 eV from measured ones on average, and anion vacancies' 0.6 eV; formation energies were 0.5 eV off for Schottky and Frenkel pairs, nearly all in halides, and a like calculation of neutral oxygen vacancies was 0.8 eV off."}, "notes": ["Charges from +2 to −4 were calculated, in a supercell of 48 atoms whose images lie 9.5 Å apart. There, at one mean-value k-point, away from Γ, VASP relaxed 45 defect structures with PBEsol, and then, with r²SCAN, the best at each charge that the defect held. A relaxation stops, often at its first step in the second functional, once it is predicted to gain under 4 meV more in the first or 8 meV in the second, and that gain is counted. One that runs out of steps may have up to 50 meV left. The size correction (after Kumagai and Oba) uses a static permittivity of 7.2 to 7.5 by axis.", "The remaining notes are on the crystal's structure and ground state.", "The gap in r²SCAN is typically 20 to 30% too narrow, by our tests."], "caution": "Some of these results are doubtful; see the notes after them.", "values": {"host_band_gap_eV": 4.12, "stable_charges": [2, 1, 0], "further_charges_may_be_stable": true, "transition_levels": [{"charges": "+2/+1", "above_valence_band_eV": 3.13, "below_conduction_band_eV": 0.98}, {"charges": "+1/0", "above_valence_band_eV": 3.14, "below_conduction_band_eV": 0.97}], "formation_energy_with_fermi_level_at_valence_band_top_eV": {"+2": -2.01, "+1": 1.12, "0": 4.27}, "formation_energy_with_fermi_level_in_mid_gap_eV": 2.11, "growth_for_these_energies": {"favours_the_defect": "most", "chemical_potentials_from_elements_at_0_K_eV": {"Mg": -0.91}, "in_equilibrium_with": ["the phases into which the crystal would decompose, in its place", "elemental Be", "solid BeS from the Materials Project", "solid MgS from the Materials Project"]}, "opposite_growth": {"chemical_potentials_from_elements_at_0_K_eV": {"Mg": -3.35}, "in_equilibrium_with": ["the phases into which the crystal would decompose, in its place", "elemental S", "solid MgS from the Materials Project"], "adds_to_formation_energy_eV": 2.44}, "unpaired_electrons": {"+2": 0, "+1": 1, "0": 0}}, "structure": {"cell": {"a": 6.264, "b": 10.977, "c": 6.203, "beta": 108.31}, "sites": [["Mg", "4a", 0, 0.0883, 0], ["Be", "4a", 0.0028, 0.4168, 0.994], ["Be", "4a", 0.4956, 0.243, 0.9931], ["S", "4a", 0.3538, 0.3978, 0.0944], ["S", "4a", 0.3583, 0.2302, 0.627], ["S", "4a", 0.4072, 0.0803, 0.1303]], "relaxed_in": "r²SCAN", "starting_structure": "a calculated one from the Alexandria database"}, "ground_state": {"method": "r²SCAN", "program": "our DFT code", "energy_above_hull_meV_per_atom": 66, "magnetic_order": "none"}, "notes_on_the_results": {"notes": ["Aligned by the mean electrostatic potential, HSE06's valence-band top lies 0.44 eV below r²SCAN's, and its conduction-band bottom 0.06 eV above r²SCAN's, whose gap is 3.61 eV with the supercell's settings. Unless it is said below, a deep level stays put while those edges move, so its depth changes by that edge's shift.", "At a charge of +2, it has 4 S at 2.32 to 2.44 Å and 1 Be at 2.81 Å, and one Be atom has moved 2.5 Å away from it. At a charge of +1, with one unpaired electron and 53% of the atoms' spin on one Be, it has 4 S at 2.28 to 2.48 Å and 1 Be at 2.44 Å, and one Be atom has moved 2.2 Å away from it. At a charge of 0, it has 4 S at 2.31 to 2.49 Å and 1 Be at 2.35 Å, and one Be atom has moved 2.2 Å away from it. At a charge of −1, with one unpaired electron and 73% of the atoms' spin on two Be, it has 4 S at 2.37 to 2.41 Å and 1 Be at 2.45 Å, and one Be atom has moved 2.4 Å away from it. At a charge of −2, it has 4 S at 2.37 to 2.42 Å and 1 Be at 2.51 Å, and one Be atom has moved 2.6 Å away from it.", "These energies put the crystal 66 meV per atom above its competing phases of other formulas, so it is taken as level with them, which narrows the chemical potentials' range or fixes them. From its element at 0 K, whatever else that would form, it costs 0.91 eV less.", "At a charge of +1 the defect can capture a hole from the valence-band top, which frees 3.13 eV. Its luminescence isn't settled, since the runs of the two charges have the added atom or a neighbour in quite different places, which may be other forms, or only other sites of the same kind, so these numbers are only for information. The atoms then move, and give 1.69 eV to phonons, so the emission peaks at 1.44 eV. Of that relaxation, 0.09 eV is the correction for the cell's size, mostly for the ions' polarisation beyond it. The motion and its forces are only those within the cell. By the forces that set off that motion, the phonons' mean energy is 35 meV, and so the Huang–Rhys factor is 49. That makes the band 0.57 eV wide at half its height in the cold, and 0.75 eV at 300 K. The two states' parabolas cross 0.31 eV up, which is the classical barrier to capture without light. Any error in HSE06's gap passes into these energies. The atoms' path between the two charges isn't known, so the phonons' energy, the Huang–Rhys factor and the barrier can't be trusted. In our tests in GaN, this method's emission peaks were 0.15 to 0.9 eV too low.", "At a charge of −4 at least one starting structure didn't settle, or rearranged the whole cell, and is left out. At a charge of −1 or −2 the defect has more electrons than its kind usually holds. The extra electrons may be trapped on the host's atoms beside it, and no run shows whether they would be lower if trapped far away. At charges of +2, 0, −2 and −4, 16 of the structures began with this Mg exchanged with a nearby Be, or in a further void, between cations. Low-lying results were relaxed at neighbouring charges too. At least one of those runs didn't settle, or rearranged the whole cell, and is left out. The promising ones were relaxed with r²SCAN too, and were to count only where they lay over 0.05 eV below the best other structure. In VASP's runs with r²SCAN, those led to a lower structure than the rest of the search did, by 0.17 eV at +2, 0.19 eV at +1, 0.65 eV at 0, 0.81 eV at −1, 1.96 eV at −2, 1.35 eV at −3 and 2.20 eV at −4. At +2, +1, 0, −1, −2, −3 and −4 this Mg has taken the place of one Be, and lies 0.27 to 0.63 Å from that site. So the defect is there really Mg on Be's site, with an interstitial Be 2.35 to 3.50 Å away. At +2 that Be has 4 S at 2.09 to 2.15 Å. No barrier between the forms was calculated, so a higher one may persist, with other levels. Once this Mg has the site of one Be, and that atom lies about 3.9 Å away or more, the two are taken as separate defects, and aren't counted here. Those may together cost less.", "Where this defect's charge is −3 or −4, an atom has left its site, or a carrier lies some way off, so the defect has no clear centre. The size correction's point charge is then put at whichever of several places, among the defect's parts, makes the correction largest. One point charge describes so extended a defect only roughly, so those energies and their levels are less sure.", "A charge more negative than 0 would be unusual for this defect, and isn't counted. Whether a charge more negative than 0 is stable isn't known, since that turns on an energy that this method can't give.", "These numbers aren't settled, and are only for information. Counted from the valence-band top, the runs put the level (0/−1) at 3.67 eV and the level (−1/−2) at 3.94 eV.", "With the Fermi level less than 1.00 eV above the valence-band top its energy is below zero, so it would form until it had pushed the Fermi level back. No growth is in equilibrium with so unstable a crystal. Its own atoms' chemical potentials are on average 0.07 eV higher than those that are used, and one element's may be many times that, which would shift the formation energies, but not the levels.", "The charge +1 is stable by only 0.01 eV, which is within this method's error, so it may not be stable at all. Only its likeliest places were calculated, so a lower one may have been missed. Only the nearest neighbours are listed, so longer bonds may be left out. HSE06 often makes so wide a gap too narrow, by a few tenths of an eV or, in the widest, by over 2 eV, so levels may lie further from one edge or both than is given, and one just inside the true gap may be missed. The edges' error also passes into the formation energies of charged states, and of those with a shallow or localised carrier.", "Any figure here that rests on the energy at a charge of −2 may be only rough. The size correction takes the defect for one point charge, which fits at least one of its states there poorly.", "At one or more charges, the potentials at the distant atoms, on which the correction for the supercell's size is aligned, disagree among themselves. So that correction is unusually uncertain there, and the values that it's likeliest to spoil aren't given."]}, "run_times": {"this_property": ["Our DFT code, r²SCAN single point (12 atoms, 60 k-points): 6 s on 4 vCPUs (AMD EPYC).", "Our DFT code, HSE06 single point with band energies (12 atoms, 3×3×3 k-mesh, bands at 2 k-points): 29 s on 16 vCPUs (AMD EPYC).", "Our DFT code, r²SCAN single point with band energies (12 atoms, 108 k-points, bands at 4 k-points): 7 s on 16 vCPUs (Intel Xeon).", "Our DFT code, r²SCAN DFPT Γ-point phonons, permittivity and Born charges with their ground state (12 atoms, 60 k-points, further k-points of its own for the field's response): 31 s on 16 vCPUs (Intel Xeon).", "pydefect, finite-size charge corrections, 48 runs: 2 to 4 s each on 4 vCPUs, summing to 2.1 min.", "Its runs, timed or not, include those on the perfect crystal, and any on an element, but not those behind its hull of competing phases."]}}